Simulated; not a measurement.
{"material": "perovskite CaTiO₃ with 1 In for Ti and 1 F for O in 8 formula units, in the lowest arrangement found, stress-free", "wanted": "its permittivity, soft modes and gap, as a capacitor's dielectric", "series": ["perovskite ATiO₃ with 1 In for Ti and 1 F for O in 8 formula units, in the lowest arrangement found, stress-free: A changes", "perovskite CaTiO₃ with 1 M for Ti and 1 F for O in 8 formula units, in the lowest arrangement found, stress-free: M changes", "perovskite CaTiO₃ with 1 In for Ti in 8 formula units, made neutral, in the lowest arrangement found, stress-free: what makes it neutral changes"], "method": "Plane-wave PAW DFT in VASP 6.6.1 (a patched build, r10), at 0 K and without spin, in a neutral periodic cell, Ca₈Ti₇InO₂₃F. It has a cutoff of 600 eV, mostly the GW potentials, a correction for Pulay stress, and 8 k-points, moved a quarter of a step off Γ. The learned potential PET-MAD relaxed all 3 distinct arrangements of the added and missing atoms. It then searched for distortions from 40 shaken starts, and PBEsol relaxed its lowest 3 minima and went on from the lowest. Each functional relaxed the atoms and the lattice itself, and went on downhill wherever a vibration at Γ was unstable, alone or with a strain, whose stiffness was taken from the learned potential. So only distortions with this cell's period were tried. Force constants are by central differences: along all 117 directions in PBEsol, and along the soft and polar ones (17 in r²SCAN+rVV10 and 25 in the LDA) in the others, with PBEsol's between the rest. Optical permittivities and Born charges are by perturbation theory, which VASP doesn't have for meta-GGAs. So each permittivity that is labelled r²SCAN+rVV10 has that functional's structure and forces, but PBEsol's optical part and Born charges on that structure. For fields of 1 MV/cm, the atoms are relaxed at fixed strain under the field's forces on their zero-field Born charges, with the symmetry that the field leaves. Gaps are on a finer mesh through Γ. A hybrid's is for the r²SCAN+rVV10 structure, as PBEsol's gap there plus the hybrid's change from it on a coarse mesh. The dielectric-dependent hybrid is PBE0 with its share of exact exchange set to 1 over PBEsol's mean optical permittivity there.", "definitions": "Permittivities are relative and at fixed strain, for one domain with classical ions at 0 K, and have no part from moving walls, hopping defects or carriers. a, b and c are the conventional axes of the ideal perovskite structure, as this cell deforms them. Where it shears them, values along a, b and c are along the three perpendicular directions that lie nearest to them. A mean is a third of the trace. A numerical range is for every force constant being 0.1 eV/Å² stiffer or softer, and a permittivity is given as over a value where a direction that carries a dipole is too flat to resolve. The permittivity between two fields is the change in electric displacement over the change in field, each applied to the relaxed cell. An axis's soft mode is the lowest transverse vibration that gives at least a tenth of the ions' permittivity along it, or else the one that gives most. Where several give about a tenth, a slight change in the forces can change which that is. A negative frequency is an imaginary one. A polar distortion is one that allows a polarisation which the ions on their ideal sites wouldn't, and may be only a dopant's off-centring. Shifts are from the nearest ideal sites, less the anions' mean shift. Their polarisation has no part from the electrons, and includes that of the atoms that move around a dopant or vacancy, which isn't ferroelectricity. Space groups hold within 0.012 Å, and coordinations are Hoppe's effective ones. A cell's framework is the bonds of the cations on Ti's sites, up to 1.3 times each one's mean length. The cell counts as its phase while it keeps most of the ideal framework's bonds, gains few others, and keeps roughly its shape, so it may be tilted, distorted, or rebuilt around a dopant.", "known_errors": ["Against measurements, where the first method is judged by marks that were set beforehand. In these checks alone, a cell with any polar distortion counts as having a 1/ε of 0, since none of the measured crystals is ferroelectric.", "1/ε of titanates and KTaO₃ at room temperature, in r²SCAN+rVV10, PBEsol and the LDA: 5 values are off by a mean 46%, 61% and 32%, or with signs −43%, −61% and −12% (mark 20%). That misses. Scored again afterwards, with each polar cell's own permittivity: 5 values are off by a mean 36%, 42% and 32%, or with signs −33%, −41% and −12%.", "1/ε of rutile, titanates and BaZrO₃ under 50 K, in r²SCAN+rVV10, PBEsol and the LDA: 6 values are off by a mean 32%, 49% and 31%, or with signs −27%, −49% and −2.7% (mark 20%). That misses.", "1/ε between undoped oxides or their axes, in r²SCAN+rVV10, PBEsol and the LDA: 20 changes are off by 23%, 24% and 26% of their mean size (mark 50%); the sign is right in 20, 20 and 20 of 20 (mark 80%). That passes. Scored again afterwards, with each polar cell's own permittivity: 20 changes are off by 24%, 26% and 26% of their mean size; the sign is right in 20, 19 and 20 of 20.", "1/ε with doping or alloying, in rutile, perovskites and MgO, where Al in rutile has only a sign, in r²SCAN+rVV10, PBEsol and the LDA: 7 changes are off by 132%, 122% and 136% of their mean size (mark 50%); the sign is right in 8, 5 and 7 of 10 (mark 80%). That misses. Scored again afterwards, with each polar cell's own permittivity: 7 changes are off by 62%, 72% and 63% of their mean size; the sign is right in 8, 6 and 7 of 10.", "Whether a crystal, alloy or strained film is ferroelectric when cold, in r²SCAN+rVV10, PBEsol and the LDA: it's right in 17, 15 and 17 of 19 (mark 80%). That passes.", "SrTiO₃'s permittivity between ±1 MV/cm at room temperature, from a fit that is probably extrapolated, and which of two directions in rutile a field lowers more, in r²SCAN+rVV10, PBEsol and the LDA: 1 value is off by 39%, 54% and 17%, or with signs 39%, 54% and 17% (mark 30%); the sign is right in 1, 1 and 1 of 1 (mark 100%). That misses.", "Undoped oxides' soft modes at room temperature, in r²SCAN+rVV10, PBEsol and the LDA: 11 values are off by a mean 17%, 27% and 15%, or with signs −14%, −27% and −9% (mark 15%). That misses.", "Undoped oxides' lattice constants at room temperature, in r²SCAN+rVV10, PBEsol and the LDA: 12 values are off by a mean 0.2%, 0.3% and 1.2%, or with signs −0.2%, −0.3% and −1.2% (mark 0.5%). That passes.", "Undoped oxides' optical permittivity, which for the first method is PBEsol's on its structure, in r²SCAN+rVV10, PBEsol and the LDA: 7 values are off by a mean 15%, 16% and 15%, or with signs 15%, 16% and 15% (mark 10%). That misses.", "Undoped oxides' gaps, mostly optical ones, in HSE06, the dielectric-dependent hybrid, r²SCAN+rVV10, PBEsol and the LDA: 18 values are off by a mean 8%, 6%, 29%, 42% and 40%, or with signs −2.6%, 3.0%, −29%, −42% and −40% (mark 10%); 11 changes are off by 38%, 20%, 38%, 48% and 43% of their mean size (mark 50%); the sign is right in 10, 11, 10, 9 and 10 of 11 (mark 80%). That passes.", "Undoped CaTiO₃'s permittivity in r²SCAN+rVV10 is about 290 to 590 along its axes, against a measured 170 at room temperature (quoted by Železný and others).", "A ferroelectric cell's permittivity is that of one frozen domain. So a dopant or strain that makes it more polar can lower it here, and yet raise it at room temperature, by bringing the Curie point nearer. No such permittivity has a check against measurements.", "A finer k-mesh moved a soft mode's force constant by up to 0.1 eV/Å² in rutile, anatase and SrTiO₃, which is about 3% of a permittivity of 100, and 30% of one of 1,000. Equivalent axes can differ by as much. Four cases were repeated whole on finer meshes, which moved their gaps by under 1%.", "In the first 63 repeats in Quantum ESPRESSO, with other potentials, PBEsol's 1/ε differed by a median 3%. Soft crystals differed more: KTaO₃'s permittivity was about 330 here and 2,500 there, and BaO's 109 and 75.", "A doped cell is one arrangement, and not an average over them. So the arrangement, and the cell's shape, can decide the sign of a change, and of a trend with the share.", "The learned potential slightly favours polar forms. Of the first 135 cells that were searched again from another seed, two ended lower, by 1 and 4 meV per formula unit. "], "doubts": ["Some of these results are doubtful; see the notes after them."], "static_permittivity_along_a_b_c": {"r²SCAN+rVV10": [119, 84.7, 142], "PBEsol": [124, 70.0, 135], "LDA": [99.0, 99.8, 215]}, "mean_static_permittivity": {"r²SCAN+rVV10": 115, "PBEsol": 110, "LDA": 138}, "principal_static_permittivities": {"r²SCAN+rVV10": [81.6, 113, 152], "PBEsol": [68.3, 114, 147], "LDA": [91.8, 104, 218]}, "optical_permittivity_along_a_b_c": {"PBEsol on the r²SCAN+rVV10 structure": [5.67, 5.49, 5.69], "PBEsol": [5.64, 5.43, 5.65], "LDA": [5.74, 5.61, 5.79]}, "along c (the most polarisable axis in PBEsol)": {"static_permittivity's_numerical_range": {"r²SCAN+rVV10": [132, 155], "PBEsol": [125, 148], "LDA": [188, 254]}, "permittivity_between_fields_of_±1_MV_per_cm": {"r²SCAN+rVV10": 163, "PBEsol": 172, "LDA": 135}, "polarisation_gained_in_each_field_uC_per_cm2": {"r²SCAN+rVV10": [8.2, 20.47], "PBEsol": [7.79, 22.48], "LDA": [9.25, 14.46]}, "energy_stored_in_each_field_J_per_cm3": {"r²SCAN+rVV10": [3.53, 6.13], "PBEsol": [3.31, 6.95], "LDA": [3.83, 5.4]}}, "soft_mode_along_a_b_c_per_cm": {"r²SCAN+rVV10": [91, 91, 86], "PBEsol": [89, 89, 80], "LDA": [97, 113, 62]}, "its_share_of_the_ions'_permittivity": {"r²SCAN+rVV10": [0.45, 0.18, 0.18], "PBEsol": [0.28, 0.12, 0.38], "LDA": [0.18, 0.21, 0.61]}, "the_cell's_lowest_and_highest_optical_vibration_per_cm": {"PBEsol": [80, 805]}, "gap_eV": {"r²SCAN+rVV10": 2.71, "PBEsol": 2.37, "LDA": 2.22, "HSE06": 3.85, "dielectric-dependent hybrid": 3.93}, "dielectric-dependent_hybrid's_share_of_exact_exchange": 0.178, "space_group": {"r²SCAN+rVV10": "P1, with a polar distortion", "PBEsol": "P1, with a polar distortion", "LDA": "P1, with a polar distortion"}, "a_b_c_A": {"r²SCAN+rVV10": [3.825, 3.863, 3.838], "PBEsol": [3.819, 3.864, 3.834], "LDA": [3.781, 3.816, 3.796]}, "angles_deg": {"r²SCAN+rVV10": [88.7, 90.1, 90.0], "PBEsol": [88.5, 90.2, 90.0], "LDA": [88.4, 90.2, 90.0]}, "volume_per_formula_unit_A3": {"r²SCAN+rVV10": 56.68, "PBEsol": 56.56, "LDA": 54.73}, "mean_polar_shift_of_Ti_along_a_b_c_A": {"r²SCAN+rVV10": [0.03, -0.04, 0.035], "PBEsol": [0.032, -0.052, 0.042], "LDA": [0.025, -0.023, 0.018]}, "polarisation_of_the_ions'_shifts_by_formal_charges_uC_per_cm2": {"r²SCAN+rVV10": 6.7, "PBEsol": 8.5, "LDA": 3.9}, "mean_angle_at_the_anions_that_join_octahedra_deg": {"r²SCAN+rVV10": 151.8, "PBEsol": 151.3, "LDA": 150.8}, "what_explains_them_in_r²SCAN+rVV10": {"by_element": {"Ca": {"mean_bond_A": 2.448, "shortest_bond_A": 2.263, "coordination": 7.3, "largest_shift_A": 0.36, "mean_PBEsol_born_charge_along_a_b_c_e": [2.39, 2.51, 2.42]}, "Ti": {"mean_bond_A": 1.949, "shortest_bond_A": 1.787, "coordination": 5.7, "largest_shift_A": 0.18, "mean_PBEsol_born_charge_along_a_b_c_e": [6.48, 6.13, 6.43]}, "In": {"mean_bond_A": 2.098, "shortest_bond_A": 2.081, "coordination": 5.9, "largest_shift_A": 0.06, "mean_PBEsol_born_charge_along_a_b_c_e": [4.08, 3.38, 4.13]}, "O": {"largest_shift_A": 0.65, "mean_PBEsol_born_charge_along_a_b_c_e": [-2.92, -2.79, -2.92]}, "F": {"largest_shift_A": 0.64, "mean_PBEsol_born_charge_along_a_b_c_e": [-1.33, -2.22, -1.39]}}, "framework's_bonds": {"ideal": 48, "lost": 0, "new": 0}, "valence_edge": {"over_the_mean_potential_at_the_oxygen_cores_eV": 122.02, "elements'_shares": {"O": 0.87, "In": 0.08}}, "conduction_edge": {"over_the_mean_potential_at_the_oxygen_cores_eV": 124.72, "elements'_shares": {"Ti": 0.95}}}, "changes": {"from": "perovskite CaTiO₃, stress-free", "1000 over the mean static permittivity": {"r²SCAN+rVV10": 6.7, "PBEsol": 8.9, "LDA": 2.0, "methods_agree_on_the_sign": "yes", "note": "In PBEsol this change is only an estimate, since a direction in the cell that it's compared with is too flat to resolve. With a force constant of 0.02 eV/Å² there, 1000 over that cell's permittivity is 0.2, but it could be from 0 to 0.9."}, "the permittivity between fields of ±1 MV/cm along the most polarisable axis": {"r²SCAN+rVV10": -28.0, "PBEsol": -36.0, "LDA": -14.0, "methods_agree_on_the_sign": "yes"}, "the gap, in eV": {"r²SCAN+rVV10": -0.13, "PBEsol": -0.06, "LDA": -0.2, "HSE06": -0.12, "dielectric-dependent hybrid": 0.07, "methods_agree_on_the_sign": "no"}}, "r²SCAN+rVV10_structure": {"cell_A": [[7.65, 0.001, -0.009], [0.001, 7.725, 0.088], [-0.009, 0.088, 7.675]], "fractional_positions": {"Ca": "0.9949 0.9806 0.9793; 0.9923 0.9662 0.4693; 0.9942 0.4700 0.9883; 0.9984 0.4799 0.4721; 0.5014 0.0189 0.0309; 0.5090 0.0298 0.5109; 0.5090 0.5235 0.0295; 0.5074 0.5183 0.5239", "Ti": "0.2516 0.2429 0.2589; 0.2624 0.2648 0.7614; 0.2475 0.7409 0.2464; 0.7503 0.2473 0.2497; 0.7610 0.2424 0.7461; 0.7501 0.7453 0.2535; 0.7461 0.7420 0.7577", "In": "0.2519 0.7451 0.7511", "O": "0.2108 0.2012 0.9976; 0.9994 0.2251 0.2942; 0.2850 0.0055 0.3001; 0.2877 0.2982 0.4999; 0.0005 0.3077 0.7258; 0.2906 0.8109 0.0105; 0.9953 0.7955 0.2148; 0.2137 0.5019 0.2000; 0.1972 0.7063 0.4876; 0.9873 0.7194 0.8105; 0.3110 0.4859 0.8047; 0.7871 0.2124 0.0001; 0.5003 0.2757 0.2068; 0.7156 0.0015 0.2892; 0.7125 0.2912 0.4990; 0.4965 0.1871 0.7732; 0.7995 0.0066 0.7084; 0.7003 0.7908 0.9986; 0.4999 0.7049 0.2811; 0.7848 0.5005 0.2084; 0.7944 0.7093 0.4957; 0.5118 0.7886 0.6837; 0.7027 0.5006 0.7885", "F": "0.1885 0.0155 0.6927"}}, "notes_on_the_results": {"doubts": ["The functionals differ more than twofold on the polarisation of its ions' shifts, so their static permittivities are for different states.", "In r²SCAN+rVV10 and PBEsol a field of 1 MV/cm seems to switch the cell to another polarisation or form, which may even lie slightly lower, so the permittivity between the fields includes that jump, and may not be reversible.", "In r²SCAN+rVV10, PBEsol and the LDA the cell is polar, so its permittivity may be a frozen ferroelectric's, and far from that at room temperature."]}, "run_times": ["a search with the learned potential PET-MAD (40 atoms): 250 s on 16 vCPUs (AMD EPYC).", "PBEsol relaxation in VASP, 5 runs (40 atoms): 256 to 1,391 s each on 32 vCPUs (AMD EPYC, Intel Xeon).", "PBEsol forces on displaced atoms in VASP, 13 runs (40 atoms): 1,185 to 2,519 s each on 32 vCPUs (AMD EPYC, Intel Xeon).", "r²SCAN+rVV10 relaxation in VASP (40 atoms): 1,067 s on 32 vCPUs (AMD EPYC).", "PBEsol permittivity and Born charges by perturbation theory in VASP, 2 runs (40 atoms): 1,380 to 2,043 s each on 32 vCPUs (AMD EPYC, Intel Xeon).", "r²SCAN+rVV10 forces on displaced atoms in VASP, 6 runs (40 atoms): 877 to 1,565 s each on 32 vCPUs (AMD EPYC, Intel Xeon).", "r²SCAN+rVV10 relaxation under constant forces in VASP, 5 runs (40 atoms): 1,276 to 2,447 s each on 32 vCPUs (AMD EPYC, Intel Xeon).", "r²SCAN+rVV10 levels on a fine mesh in VASP (40 atoms): 609 s on 32 vCPUs (Intel Xeon).", "PBEsol relaxation under constant forces in VASP, 2 runs (40 atoms): 654 to 984 s each on 32 vCPUs (AMD EPYC, Intel Xeon).", "PBEsol levels on a fine mesh in VASP, 2 runs (40 atoms): 326 to 368 s each on 32 vCPUs (Intel Xeon).", "LDA relaxation in VASP (40 atoms): 468 s on 32 vCPUs (Intel Xeon).", "LDA forces on displaced atoms in VASP, 4 runs (40 atoms): 321 to 1,380 s each on 32 vCPUs (Intel Xeon).", "LDA permittivity and Born charges by perturbation theory in VASP (40 atoms): 2,499 s on 32 vCPUs (Intel Xeon).", "LDA relaxation under constant forces in VASP, 2 runs (40 atoms): 728 to 763 s each on 32 vCPUs (AMD EPYC).", "LDA levels on a fine mesh in VASP (40 atoms): 295 s on 32 vCPUs (Intel Xeon).", "HSE06 single point in VASP (40 atoms): 878 s on 32 vCPUs (AMD EPYC).", "dielectric-dependent hybrid single point in VASP (40 atoms): 1,040 s on 32 vCPUs (Intel Xeon)."]}